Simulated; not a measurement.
{"formula": "RaCrTeO6", "space_group": "C2", "property": "electric field gradients and quadrupole couplings", "method": {"name": "r²SCAN", "program": "dft", "known_error": "In our tests on 74 crystals, none a known magnet or with a U, 83 quadrupole couplings lay typically 10% from the measured ones, but small ones can be far off, and in four salts with nearly degenerate d orbitals Fe's Mössbauer splittings were mostly 1.6 to 3 times too large."}, "notes": ["The gradients are for atoms at rest. Vzz is the tensor's principal value of largest size. A coupling is the size of eQVzz/h, for the isotope's tabulated quadrupole moment Q (Stone, IAEA, INDC(NDS)-0833, 2021). A site's number counts its element's sites in the structure's order.", "Spin–orbit coupling is left out, which can move the gradients at and beside Te. In our tests it moved some heavy elements' by next to nothing, and Bi's in Bi₂Se₃ by over half.", "We haven't compared a gradient at Ra with measurement, so the known error doesn't cover it.", "The gradients are those of the magnetic state, whose order, uneven filling of the orbitals or slight distortion can give a site a gradient or an asymmetry that the structure's symmetry forbids. Where it makes a site's atoms differ, the largest is given. An NQR line leaves out the hyperfine field of that order, which would split it.", "The remaining notes are on the crystal's structure and ground state.", "Nearly all the compounds of Ra from which the hull is built are copies of like elements' compounds, so a missing competing phase is likelier than usual.", "r²SCAN can choose the wrong magnetic order, or give one to a crystal that really has none."], "caution": "The crystal's structure or ground state is in some doubt; see the notes after the results.", "structure": {"cell": {"a": 5.231, "b": 8.843, "c": 5.957, "beta": 91.23}, "sites": [["Ra", "2a", 0, 0, 0], ["Cr", "2b", 0, 0.6733, 0.5], ["Te", "2b", 0, 0.3316, 0.5], ["O", "4c", 0.105, 0.4995, 0.6839], ["O", "4c", 0.1962, 0.1942, 0.6844], ["O", "4c", 0.1969, 0.7973, 0.6843]], "relaxed_in": "r²SCAN", "starting_structure": "a guess, made by putting other elements into another crystal's structure, with its cell estimated from like compounds, by learned potentials and a fit to DFT's volumes"}, "values": {"sites": {"Ra": {"Vzz_1e21_V_per_m2": -29.4, "asymmetry": 0.15}, "Cr": {"Vzz_1e21_V_per_m2": -7.66, "asymmetry": 0.08, "isotope": "53Cr", "quadrupole_coupling_size_MHz": 27.8, "highest_NQR_line_MHz": 13.9}, "Te": {"Vzz_1e21_V_per_m2": 9.89, "asymmetry": 0.07}, "O1": {"Vzz_1e21_V_per_m2": 9.4, "asymmetry": 0.62, "Vzz_axis": "at 19° to its shortest bond (to Te)", "isotope": "17O", "quadrupole_coupling_size_MHz": 5.82, "highest_NQR_line_MHz": 1.64}, "O2": {"Vzz_1e21_V_per_m2": 9.73, "asymmetry": 0.55, "Vzz_axis": "at 15° to its shortest bond (to Te)", "isotope": "17O", "quadrupole_coupling_size_MHz": 6.03, "highest_NQR_line_MHz": 1.72}, "O3": {"Vzz_1e21_V_per_m2": 6.89, "asymmetry": 0.42, "Vzz_axis": "at 57° to its shortest bond (to Cr)", "isotope": "17O", "quadrupole_coupling_size_MHz": 4.26, "highest_NQR_line_MHz": 1.24}}}, "ground_state": {"method": "r²SCAN", "program": "dft", "energy_above_hull_meV_per_atom": 46, "magnetic_order": "antiferromagnetic"}, "notes_on_the_results": {"notes": ["By Löwdin's projections, O1's p orbital along the axis of Vzz holds 1.50 electrons, and the two across it 1.75 each on average; O2's p orbital along the axis of Vzz holds 1.50 electrons, and the two across it 1.76 each on average; O3's p orbital along the axis of Vzz holds 1.53 electrons, and the two across it 1.70 each on average. These counts move charge from anions to cations, so they compare only between sites with like neighbours, and to about 0.03 electron. In our tests such counts followed large changes of a gradient, but not always those of about 10%.", "The remaining notes are on the crystal's structure and ground state.", "Without a U, the gap in r²SCAN of a compound with moments on an open d shell can be several times too narrow."]}, "run_times": {"this_property": ["r²SCAN single point with electric field gradients (18 atoms, 150 k-points, spin-polarised): 70 s on 16 vCPUs (Intel Xeon).", "r²SCAN single point (18 atoms, 150 k-points, spin-polarised): 1.9 min on 16 vCPUs (Intel Xeon).", "Together these used 50 vCPU-minutes."]}}